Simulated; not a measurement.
{"formula": "ZnCrO4", "space_group": "P2_1/c", "property": "effective masses", "method": {"name": "r²SCAN without spin–orbit coupling or phonons, as the bare bands' conductivity masses, averaged over each edge's carriers at 300 K", "program": "The DFT code and BoltzTraP2 26.3.1"}, "notes": ["A carrier's mass is the harmonic mean over directions.", "The distance to the next band is the least at one k-point, among the states within 0.1 eV of the edge.", "Coordinates of k are in the reciprocal axes of the conventional cell.", "The remaining notes are on the crystal's structure and ground state.", "The gap in r²SCAN is typically 20 to 30% too narrow, by our tests."], "caution": "Some of these results are doubtful; see the notes after them.", "values": {"electron_mass_mₑ": 3.5, "electron_masses_by_direction_mₑ": {"along b": 2.7, "at 10° from c": 2.8, "at 10° from the normal to the bc plane": 7.5}, "electron_density_of_states_mass_mₑ": 4.2, "effective_density_of_conduction_states_at_300_K_per_cm3": 2.1e+20, "conduction_bottom_at": "zone-boundary point k = (0.5, 0, 0)", "distance_to_the_next_conduction_band_eV": 0.06, "hole_mass_mₑ": 4.8, "hole_masses_by_direction_mₑ": {"at 9° from c": 3.3, "along b": 4.0, "at 9° from the normal to the bc plane": 15}, "hole_density_of_states_mass_mₑ": 7.4, "effective_density_of_valence_states_at_300_K_per_cm3": 5.1e+20, "valence_top_at": "near k = (0.41, 0, −0.77)", "distance_to_the_next_valence_band_eV": 0.0}, "structure": {"cell": {"a": 5.138, "b": 8.171, "c": 8.073, "beta": 115.4}, "sites": [["Zn", "4e", 0.0924, 0.0385, 0.3368], ["Cr", "4e", 0.3485, 0.7001, 0.5825], ["O", "4e", 0.1378, 0.6326, 0.0316], ["O", "4e", 0.2272, 0.5806, 0.4043], ["O", "4e", 0.3325, 0.6056, 0.756], ["O", "4e", 0.3205, 0.2586, 0.8635]], "relaxed_in": "r²SCAN", "starting_structure": "a calculated one from the Alexandria database"}, "ground_state": {"method": "r²SCAN", "program": "dft", "energy_above_hull_meV_per_atom": 27, "magnetic_order": "none"}, "notes_on_the_results": {"notes": ["The remaining notes are on the crystal's structure and ground state.", "The crystal's relaxation moved far from the starting structure.", "The crystal lies 27 meV per atom above another structure of this formula, one from the Materials Project in space group Cmcm."], "on_the_method": {"known_error": "We have no test on bands as narrow as its electrons' and holes', whose masses depend strongly on the functional, and whose real carriers often hop as small polarons."}}, "run_times": {"this_property": ["r²SCAN single point with band energies, 5 runs (24 atoms, 36 k-points): from 10 s (bands at 58 k-points) to 29 s (bands at 320 k-points) on 16 vCPUs (AMD EPYC), summing to 1.8 min.", "r²SCAN single point with band energies (24 atoms, 36 k-points, bands at 1 k-point): 9 s on 4 vCPUs (AMD EPYC).", "BoltzTraP2, band interpolation and Boltzmann transport (24 atoms, 12 bands, 570 irreducible k-points): 8 s on 4 vCPUs (AMD EPYC).", "Together these used 30 vCPU-minutes."]}}